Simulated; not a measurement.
{"formula": "SrMnTeO6", "space_group": "P312", "property": "piezoelectric response", "method": {"name": "r²SCAN+U (U = 1.7 eV on Mn), from the Berry phases and stresses of strained cells, the Born charges and the vibrations at Γ, at 0 K, with those charges from Berry phases, and with the electronic permittivity in HSE06, in its magnetic order and averaged over that order's domains", "program": "dft", "known_error": "In our tests of r²SCAN on three crystals like wurtzite, d₃₃ was 2 to 20% from the measured one, and a soft crystal's coefficients, or those whose electrons' and atoms' parts largely cancel, can be much further off; none of those tests was on a magnet."}, "notes": ["Perturbation theory here doesn't take r²SCAN with spin, so the electronic permittivity, on which k² and g rest in part, is HSE06's. In our tests HSE06's electronic permittivity was 5% below the measured one in MnO, and 7 to 25% below PBEsol+U's in four oxides.", "The coefficients are the independent ones of one structural domain, in Voigt's notation, with x along a and y in the plane of a and b. e is for a held strain, and d for a free crystal. Both change sign in the inverted crystal.", "The values leave out spin–orbit coupling.", "The remaining notes are on the crystal's structure and ground state.", "In our tests on oxides, the gap in r²SCAN with a U missed measured ones by 0.5 eV on average, and was about as often too wide as too narrow.", "r²SCAN+U can choose the wrong magnetic order, or give one to a crystal that really has none."], "structure": {"cell": {"a": 5.084, "c": 5.42}, "sites": [["Sr", "1a", 0, 0, 0], ["Mn", "1d", "1/3", "2/3", 0.5], ["Te", "1f", "2/3", "1/3", 0.5], ["O", "6l", 0.0029, 0.3803, 0.6977]], "relaxed_in": "r²SCAN+U (U = 1.7 eV on Mn)", "starting_structure": "a calculated one from the Alexandria database"}, "values": {"largest_longitudinal_e_C_per_m2": 0.29, "largest_longitudinal_d_pC_per_N": 2.5, "largest_shear_d_pC_per_N": 5.5, "size_of_hydrostatic_d_pC_per_N": 0.0, "largest_longitudinal_g_mV_m_per_N": 23.9, "largest_thickness_coupling_k2_percent": 0.3, "largest_shear_thickness_coupling_k2_percent": 1.4, "largest_clamped_film_e31f_C_per_m2": 0.43, "largest_harvesting_figure_GPa": 1.8, "e_C_per_m2": {"e14": -0.05, "e22": -0.29}, "d_pC_per_N": {"d14": -3.2, "d22": -2.5}, "elastic_constants_GPa": {"C11": 242, "C12": 104, "C13": 58.6, "C33": 126, "C44": 44.7, "C15": -18.2}}, "ground_state": {"method": "r²SCAN+U", "program": "dft", "energy_above_hull_meV_per_atom": 0, "magnetic_order": "antiferromagnetic"}, "notes_on_the_results": {"notes": ["The longitudinal e is largest in size along the lattice's [1 −1 0], at −0.29 C/m². Of that, +0.07 comes from the electrons with the atoms held, and −0.36 from the atoms' shifts, to which the vibration at 480 cm⁻¹ (78% O and 21% Mn, by kinetic energy) gives −0.30.", "A plate's most nearly longitudinal thickness vibration has a coupling k² of up to 0.3%, with the plate's normal along the lattice's [1 −1 0]. Along it, the static permittivity with the cell held is 11.7, and the stiffness against stretching is 242 GPa. A shear thickness vibration's k² is up to 1.4%, with the normal along (x, y, z) = (−0.94, 0.00, 0.34). Its motion is along (x, y, z) = (0.00, 1.00, 0.00), with an e of 0.27 C/m² in size and a stiffness at zero field of 54.8 GPa. The static permittivity along that normal is 11.1.", "In a film that its substrate holds in the plane, the transverse coefficient e₃₁,f, which is the charge on its faces for a stretch in the plane, is up to 0.43 C/m² in size, with the film's normal along the lattice's [1 −1 0]. With that normal, e₃₁,f is +0.43 C/m² for a stretch along (x, y, z) = (0.49, 0.85, −0.20), against +0.05 for one across that. Of the +0.43, −0.16 comes from the electrons with the atoms held, and +0.59 from the atoms' shifts, to which the vibration at 480 cm⁻¹ (78% O and 21% Mn, by kinetic energy) gives +0.64. The harvesting figure e₃₁,f²/ε is up to 1.8 GPa, with the normal along the lattice's [1 −1 0], where the film's relative permittivity is 11.7.", "In size, the largest longitudinal d is 2.5 pC/N, along the lattice's [1 −1 0]. The largest voltage coefficient g of a plate with electrodes on its faces, which is d over the free crystal's permittivity, both along its normal, is 23.9 mV m/N, along the lattice's [1 −1 0]. The largest shear coefficient of any cut is 5.5 pC/N in size, with the field along (x, y, z) = (−0.96, 0.00, 0.28), and the shear in a plane that contains the field. The crystal isn't polar, so an equal pressure on all sides gives no polarisation.", "For comparison, the crystal was relaxed again and calculated wholly in PBEsol, with a U of 3.9 eV on Mn. Its volume there is 0.3% smaller. Its gap on the k-mesh is then 2.48 eV. That gives a largest longitudinal e of 0.26 C/m² and d of 2.5 pC/N. That relaxation, and any run in PBEsol with phonons or Berry phases, count in this record's times, but not in its values."]}, "run_times": {"this_property": ["r²SCAN+U finite-difference Γ-point phonons with their ground state (36 atoms, 18 k-points, spin-polarised): 11 min on 16 vCPUs (AMD EPYC).", "r²SCAN+U single point with Berry-phase polarisation, 64 runs (36 atoms, spin-polarised): from 18 s to 48 s (both of those: 3×3×3 k-mesh) on 16 vCPUs, summing to 38 min.", "HSE06 single point (36 atoms, 9 k-points, spin-polarised): 55 s on 16 vCPUs (AMD EPYC).", "HSE06 DFPT permittivity and Born charges with their ground state (36 atoms, 9 k-points, further k-points of its own for the field's response, spin-polarised): 7.5 min on 32 vCPUs (AMD EPYC).", "PBEsol+U single point, 2 runs (36 atoms, spin-polarised): 20 s (18 k-points) and 3.4 min (100 k-points) on 4 vCPUs.", "PBEsol+U relaxation (36 atoms, 18 k-points, spin-polarised, 6 steps): 59 s on 4 vCPUs (Intel Xeon 6975P-C).", "PBEsol+U single point with band energies (36 atoms, 100 k-points, bands at 43 k-points, spin-polarised): 94 s on 16 vCPUs (Intel Xeon).", "PBEsol+U single point with band energies (36 atoms, 100 k-points, bands at 20 k-points, spin-polarised): 5 s on one H100 GPU.", "PBEsol+U DFPT Γ-point phonons, permittivity and Born charges with their ground state (36 atoms, 36 k-points, further k-points of its own for the field's response, spin-polarised): 6.3 min on 16 vCPUs (AMD EPYC).", "PBEsol+U single point with Berry-phase polarisation, 9 runs (36 atoms, 48 k-points, spin-polarised): 17 to 31 s each on 16 vCPUs (AMD EPYC), summing to 3.5 min.", "Together these used 21 vCPU-hours and 5 s of an H100."]}}